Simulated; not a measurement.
{"molecule": "CoBr3", "what": "How cobalt tribromide ionises, takes up an electron and breaks into ions, in the gas", "formula": "Br3Co", "about": "Each species is calculated as one molecule in vacuum, in its lowest form found. Molecules are chosen to fill series, and some have never been made.", "series": ["The ions of MBr3, in the gas", "The ions of CoX3, in the gas", "The ions of CoCl₃₋ₙBrₙ, in the gas", "The ions of CoBrₙ, in the gas", "Ions by the loss of Br from MBr3, in the gas", "Ions by the loss of X from CoX3, in the gas", "Ions by the loss of Br from CoCl₃₋ₙBrₙ, in the gas", "Ions by the loss of Br from CoBrₙ, in the gas"], "method": {"program": "PySCF 2.15.1, with density fitting. Our own code converges most of its orbitals, by direct minimisation, moves the atoms, and does some of its sums in a faster order.", "structures": "Relaxed in ωB97X-D3(BJ) and def2-TZVP (def2-SVP on C and H past 12 atoms), with core potentials beyond Kr, and with diffuse s and p functions for an anion. Differences of its forces gave the harmonic vibrations. Hirshfeld's charges and spins rest on spherical, spin-restricted Hartree–Fock atoms in their ground configurations, with fractional fillings.", "search": "A neutral's shapes, conformers and spins were searched with the learned potential OrbMol-v2, and then with DFT. Each ion was relaxed in its likely spins, first in def2-SVP, from the neutral's structure, from forms that the potential proposed and, with up to 8 atoms, from stretched and bent ones. It's the lowest form that any start reached, even if its bonds changed. Other isomers weren't searched for, and may lie lower.", "energies": "Differences of single points on those structures, with all electrons and scalar relativity (X2C), in x2c-TZVPPall with diffuse s, p and d functions (on H, x2c-TZVPall with a diffuse s). Each electronic state is the lowest found in ωB97X-D3(BJ), and the other methods start from it. Open shells are unrestricted, and so is a singlet where that was found to lower it. The main method is ωB97M-V, whose VV10 term is added after convergence, and B2GP-PLYP is a double hybrid. Each species has the spin that is lowest in ωB97M-V, unless all three other functionals put another lower. PBE0, and r²SCAN more so, tend to spread a hole or an extra electron too widely, which makes such ions too stable. An anion counts only if it holds its electron, in ωB97M-V and at its own structure, since the energy of one that doesn't depends on the basis.", "CCSD(T)": "On BHandHLYP's determinant of the same state, in x2c-QZVPPall with diffuse s to f functions (on H, x2c-TZVPPall with diffuse s and p). The empty orbitals are cut to the natural ones with fillings over about 10⁻⁴, and MP2 adds the rest. The valence is correlated, with the outer core of groups 1 to 12 and the filled d shell of groups 13 and 14. It isn't extrapolated to a complete basis.", "shared_terms": "Every method's value includes the same spin–orbit shift, from two-component X2C with Boettger's screening, in a split-valence basis, with 30% exact and 70% non-collinear Slater exchange, whose spin part is scaled where a transition metal's spin would otherwise change. In tests that scaling itself lowered a state by up to 0.14 eV (2% of an ionisation energy), and which states had it isn't recorded. The shift can also miss much of a degenerate level's lowering, which matters most in small radicals of heavy metals. Adiabatic values and thresholds are for 0 K, with the same unscaled zero-point energies. Vertical ones have none. An affinity is positive where the anion lies below the neutral.", "neutrals_whose_search_was_refined_in_PBE0-D3(BJ)_in_dft": ["CoBr3", "CoBr2"]}, "checks_against_measurements": ["On 24 measured vertical ionisation energies of transition metals' compounds (d⁰ and d¹⁰ halides and oxides, metallocenes and two carbonyls), ωB97M-V is off by a mean of 0.22 eV (2.3%), which passes the limit of 5% that was set beforehand, as do its trends. It had no case like this one, so this counts as unchecked.", "On 23 measured adiabatic ionisation energies of transition metals' compounds (small oxides, carbonyls, Cp compounds and three monofluorides), ωB97M-V is off by a mean of 0.22 eV (2.9%), which passes the limit of 5% that was set beforehand, as do its trends. It had no case like this one, so this counts as unchecked.", "On 36 measured adiabatic electron affinities of transition metals' compounds (mostly oxides and carbonyls, with only two halides), ωB97M-V is off by a mean of 0.20 eV (9.8%), which passes the limit of 12% that was set beforehand, as do its trends. It had no case like this one, so this counts as unchecked.", "On 14 measured vertical detachment energies (two thirds of them of metal halides' closed-shell anions), ωB97M-V is off by a mean of 0.13 eV (2.7%), but that is too few to judge. It gave no value for 1 more. Its mean signed error is -2.0%, and its largest is 0.22 eV. Its differences between related molecules are 17% off, and 5 of the 5 that are clearly not zero have the right sign. The other methods' mean errors are PBE0-D3(BJ) 11.1% on 14, r²SCAN-D4 15.0% on 14, B2GP-PLYP-D3(BJ) 5.4% on 14, CCSD(T) 1.2% on 14.", "On 16 measured thresholds of dissociative ionisation (of halomethanes, three hydrides and three carbonyls), ωB97M-V is off by a mean of 0.25 eV (2.1%), which passes the limit of 3% that was set beforehand, as do its trends. It had no case like this one, so this counts as unchecked.", "Vertical affinities and the other thresholds have no check of their own."], "check_of_the_search": "120 of these molecules, of up to 25 atoms, were drawn at random and calculated again from other starts, with twice the search. Of 63 main-group ones, 59 kept their ionisation energies and adiabatic affinity within 0.05 eV (about 0.5% of an ionisation energy), and in 1 a value changed by over 0.2 eV or only one search found the ion. Of 57 with a transition metal, 54 kept their ionisation energies and adiabatic affinity within 0.05 eV (about 0.5% of an ionisation energy), and in none a value changed by over 0.2 eV or only one search found the ion.", "check_in_a_second_code": "Psi4 1.11 repeated ωB97M-V's single points for 56 small molecules drawn at random, from its own first guess and with no search for the electronic state. Of 99 adiabatic ionisation energies and affinities, 88 agree within 0.02 eV (about 0.2% of an ionisation energy, or 1% of an affinity), and 9 differ by over 0.1 eV. In 8 of those Psi4's total energies are the higher, as they would be if it stopped in a higher state. The median difference is 0.3 meV. ", "doubts": ["Some of these results are doubtful; see the notes after them."], "ionisation": {"vertical_ionisation_energy": {"eV": {"ωB97M-V": 10.24, "PBE0-D3(BJ)": 10.11, "r²SCAN-D4": 10.08, "B2GP-PLYP-D3(BJ)": 10.04, "CCSD(T)": 10.32}, "agreement": "They agree on its sign, and span 0.28 eV (3% of ωB97M-V's).", "of_which_eV": {"spin–orbit": -0.06}}, "adiabatic_ionisation_energy": {"the_ion_is": "rearranged", "eV": {"ωB97M-V": 9.51, "PBE0-D3(BJ)": 9.8, "r²SCAN-D4": 10.41, "B2GP-PLYP-D3(BJ)": 9.81, "CCSD(T)": 9.82}, "agreement": "They agree on its sign, and span 0.90 eV (9% of ωB97M-V's).", "of_which_eV": {"zero-point": -0.01, "spin–orbit": -0.01}}, "the_ion's_relaxation_from_the_neutral's_structure_in_ωB97M-V_eV": -0.77, "the_orbital_that_is_emptied_in_ωB97M-V": {"percent_on": {"Br 4p": 100}, "rms_radius_Å": 2.5, "without_that_electron_it_is_a": "sextet"}, "notes": ["CoBr3⁺ has 1 new Br–Br contact at a bonding distance (2.30 Å).", "A spectrum is unlikely to show the adiabatic value, since that form is so unlike the neutral, and a barrier may lie between them.", "In the search's def2-SVP, the lowest form with the neutral's bonds is a doublet 0.5 eV higher, which may not be a minimum."]}, "attachment": {"vertical_electron_affinity": {"eV": {"ωB97M-V": 4.33, "PBE0-D3(BJ)": 4.01, "r²SCAN-D4": 3.54, "B2GP-PLYP-D3(BJ)": 4.11, "CCSD(T)": 4.14}, "agreement": "They agree on its sign, and span 0.79 eV (18% of ωB97M-V's).", "of_which_eV": {"spin–orbit": 0.0}}, "adiabatic_electron_affinity": {"eV": {"ωB97M-V": 4.66, "PBE0-D3(BJ)": 4.29, "r²SCAN-D4": 3.74, "B2GP-PLYP-D3(BJ)": 4.43, "CCSD(T)": 4.4}, "agreement": "They agree on its sign, and span 0.92 eV (20% of ωB97M-V's).", "of_which_eV": {"zero-point": 0.01, "spin–orbit": -0.01}}, "anion's_vertical_detachment_energy": {"eV": {"ωB97M-V": 5.01, "PBE0-D3(BJ)": 4.6, "r²SCAN-D4": 4.04, "B2GP-PLYP-D3(BJ)": 4.75, "CCSD(T)": 4.76}, "agreement": "They agree on its sign, and span 0.97 eV (19% of ωB97M-V's).", "of_which_eV": {"spin–orbit": -0.02}}, "the_ion's_relaxation_from_the_neutral's_structure_in_ωB97M-V_eV": -0.32, "the_extra_electron's_orbital_in_the_relaxed_anion_in_ωB97M-V": {"percent_on": {"Co 3d": 87, "Br 4p": 13}, "rms_radius_Å": 1.2, "without_that_electron_it_is_a": "quintet"}}, "breaking": {"a_threshold_is": "The least energy that an electron has to bring, for two parts at rest in their lowest forms. An ion can appear later than that, since no barrier or rate of breaking is calculated, and attachment happens only at the molecule's resonances, which aren't calculated either. A negative threshold means that the step gives out energy. To break a bond into neutrals or an ion pair, an electron usually has to excite the molecule first, which can take several eV more than the energy given. Only the breaks that are listed were calculated, and another, such as one within a ligand or the loss of H2 or HX, may need less.", "breaks": [{"parts": [{"species": "CoBr2", "name": "cobalt dibromide", "spins": {"CoBr2": "quartet", "CoBr2⁺": "quintet", "CoBr2⁻": "triplet"}, "in_ωB97M-V_eV": {"adiabatic ionisation energy": 10.45, "adiabatic electron affinity": 2.67}}, {"species": "Br", "name": "bromine atom", "spins": {"Br": "doublet", "Br⁺": "triplet", "Br⁻": "singlet"}, "in_ωB97M-V_eV": {"adiabatic ionisation energy": 11.71, "adiabatic electron affinity": 3.23}}], "thresholds": [{"bond dissociation energy at 0 K": "CoBr3 → CoBr2 + Br", "eV": {"ωB97M-V": 1.02, "PBE0-D3(BJ)": 1.48, "r²SCAN-D4": 2.09, "B2GP-PLYP-D3(BJ)": 1.3, "CCSD(T)": 1.35}, "agreement": "They agree on its sign, and span 1.07 eV (105% of ωB97M-V's).", "of_which_eV": {"zero-point": -0.03, "spin–orbit": -0.14}}, {"dissociative ionisation": "e⁻ + CoBr3 → CoBr2⁺ + Br + 2 e⁻", "eV": {"ωB97M-V": 11.48, "PBE0-D3(BJ)": 11.44, "r²SCAN-D4": 11.63, "B2GP-PLYP-D3(BJ)": 11.35, "CCSD(T)": 11.53}, "agreement": "They agree on its sign, and span 0.28 eV (2% of ωB97M-V's).", "of_which_eV": {"zero-point": -0.03, "spin–orbit": -0.16}, "dissociation_energy_of_CoBr3⁺_into_these_in_ωB97M-V_eV": 1.96}, {"dissociative ionisation": "e⁻ + CoBr3 → CoBr2 + Br⁺ + 2 e⁻", "eV": {"ωB97M-V": 12.73, "PBE0-D3(BJ)": 13.23, "r²SCAN-D4": 13.91, "B2GP-PLYP-D3(BJ)": 12.97, "CCSD(T)": 13.03}, "agreement": "They agree on its sign, and span 1.18 eV (9% of ωB97M-V's).", "of_which_eV": {"zero-point": -0.03, "spin–orbit": -0.19}, "dissociation_energy_of_CoBr3⁺_into_these_in_ωB97M-V_eV": 3.22}, {"dissociative attachment": "e⁻ + CoBr3 → CoBr2⁻ + Br", "eV": {"ωB97M-V": -1.65, "PBE0-D3(BJ)": -1.06, "r²SCAN-D4": -0.51, "B2GP-PLYP-D3(BJ)": -1.6, "CCSD(T)": -1.27}, "agreement": "They agree on its sign, and span 1.14 eV (69% of ωB97M-V's).", "of_which_eV": {"zero-point": -0.03, "spin–orbit": -0.14}, "dissociation_energy_of_CoBr3⁻_into_these_in_ωB97M-V_eV": 3.01}, {"dissociative attachment": "e⁻ + CoBr3 → CoBr2 + Br⁻", "eV": {"ωB97M-V": -2.21, "PBE0-D3(BJ)": -1.78, "r²SCAN-D4": -1.23, "B2GP-PLYP-D3(BJ)": -1.93, "CCSD(T)": -1.91}, "agreement": "They agree on its sign, and span 0.98 eV (44% of ωB97M-V's).", "of_which_eV": {"zero-point": -0.03, "spin–orbit": 0.01}, "dissociation_energy_of_CoBr3⁻_into_these_in_ωB97M-V_eV": 2.45}, {"ion pair": "e⁻ + CoBr3 → CoBr2⁺ + Br⁻ + e⁻", "eV": {"ωB97M-V": 8.25, "PBE0-D3(BJ)": 8.18, "r²SCAN-D4": 8.3, "B2GP-PLYP-D3(BJ)": 8.11, "CCSD(T)": 8.27}, "agreement": "They agree on its sign, and span 0.19 eV (2% of ωB97M-V's).", "of_which_eV": {"zero-point": -0.03, "spin–orbit": -0.01}}]}], "notes": ["In ωB97M-V the lowest dissociative ionisation here is e⁻ + CoBr3 → CoBr2⁺ + Br + 2 e⁻, at 11.48 eV. It's the lowest in the other methods too.", "In ωB97M-V the lowest dissociative attachment here is e⁻ + CoBr3 → CoBr2 + Br⁻, at -2.21 eV. It's the lowest in the other methods too."]}, "structures": [{"species": "CoBr3", "spin": "quintet", "⟨S²⟩_in_ωB97M-V": 6.02, "spins_relaxed": ["triplet", "quintet"], "electronic_energies_of_other_low_spins_over_this_one_eV": {"triplet": {"ωB97M-V": 0.25, "PBE0-D3(BJ)": 0.49, "r²SCAN-D4": 0.98, "B2GP-PLYP-D3(BJ)": 0.51, "note": "This is a mixture of spins (⟨S²⟩ is 2.90 in ωB97M-V), so the pure triplet's gap may differ much."}}, "in_ωB97X-D3(BJ)": {"parts": [{"part": "Co", "count": 1, "Hirshfeld_charge_e": 0.31, "Hirshfeld_spin": 2.84}, {"part": "Br", "count": 3, "distances_Å": {"Co–Br": 2.223}, "Hirshfeld_charge_e": -0.1, "Hirshfeld_spin": 0.39}], "angles_degrees": {"Br–Co–Br": [120]}, "zero_point_energy_eV": 0.074, "harmonic_wavenumbers_cm⁻¹": "71 71 86 229 368 368", "atoms_Å": "Co 0.000 0.000 0.000; Br -0.525 1.119 -1.848; Br -1.487 -0.204 1.640; Br 2.013 -0.920 0.210"}}, {"species": "CoBr3⁺", "spin": "quartet", "⟨S²⟩_in_ωB97M-V": 3.76, "spins_relaxed": ["doublet", "quartet", "sextet"], "starts_relaxed": {"by the learned potential": 54, "by DFT": 22}, "in_ωB97X-D3(BJ)": {"parts": [{"part": "Co", "count": 1, "Hirshfeld_charge_e": 0.41, "Hirshfeld_spin": 2.59}, {"part": "Br", "count": 1, "distances_Å": {"Co–Br": 2.171}, "Hirshfeld_charge_e": -0.01, "Hirshfeld_spin": 0.31}, {"part": "Br", "count": 2, "distances_Å": {"Co–Br": 2.536}, "Hirshfeld_charge_e": 0.3, "Hirshfeld_spin": 0.05}], "angles_degrees": {"Br–Co–Br": [54, 153]}, "zero_point_energy_eV": 0.064, "harmonic_wavenumbers_cm⁻¹": "25 33 99 140 337 395", "atoms_Å": "Co 0.000 0.000 0.000; Br -0.520 1.101 -1.797; Br -0.501 -0.900 2.317; Br 1.597 -1.318 1.467"}}, {"species": "CoBr3⁻", "spin": "quartet", "⟨S²⟩_in_ωB97M-V": 3.76, "spins_relaxed": ["doublet", "quartet"], "starts_relaxed": {"by the learned potential": 26, "by DFT": 8}, "in_ωB97X-D3(BJ)": {"parts": [{"part": "Co", "count": 1, "Hirshfeld_charge_e": 0.22, "Hirshfeld_spin": 2.68}, {"part": "Br", "count": 3, "distances_Å": {"Co–Br": 2.357}, "Hirshfeld_charge_e": -0.41, "Hirshfeld_spin": 0.11}], "angles_degrees": {"Br–Co–Br": [120]}, "zero_point_energy_eV": 0.061, "harmonic_wavenumbers_cm⁻¹": "59 60 90 186 296 296", "atoms_Å": "Co 0.000 0.000 0.000; Br -1.052 0.871 -1.921; Br 2.327 0.256 0.277; Br -1.311 -0.817 1.782"}}], "notes_on_the_results": {"doubts": ["ωB97M-V is 0.38 eV from CCSD(T) for e⁻ + CoBr3 → CoBr2⁻ + Br, so the main value is unsure.", "CCSD(T) is unsure, since its triples move it by 0.68 eV for e⁻ + CoBr3 → CoBr2 + Br⁺ + 2 e⁻ (and over 0.6 eV for 1 more threshold).", "The triplet of CoBr2⁺ lies too close to its quintet to be sure of its spin.", "The lowest state of CoBr3⁻ at the neutral's structure differs from the neutral's by more than one electron's orbital, so a spectrum's first strong band may be another's.", "The lowest state of CoBr3 at the anion's structure differs from the anion's by more than one electron's orbital, so a spectrum's first strong band may be another's.", "In r²SCAN-D4 the adiabatic ionisation energy is above the vertical one, by up to 0.28 eV in electronic energy, which a method's own lowest structures and states couldn't give. These are single points on ωB97X-D3(BJ)'s, so at least one of the two values is poor there."]}, "run_times": ["ωB97X-D3(BJ) relaxations of a neutral species, with its vibrations, and its single points in four functionals and with spin–orbit coupling, and its ions at that structure, its Hartree–Fock orbitals and its dipole in small fields, in PySCF, 3 runs (1 to 4 atoms): 18 to 1,599 s each on 4 vCPUs (AMD EPYC).", "CCSD(T) in a quadruple-zeta basis, in PySCF, 6 runs (4 atoms): 859 to 2,080 s each on 16 vCPUs (AMD EPYC).", "search over the ions' shapes, conformers and spins, with the learned potential OrbMol-v2, 2 runs (3 to 4 atoms): 21 to 32 s each on 4 vCPUs (AMD EPYC).", "ωB97X-D3(BJ) relaxations of a cation, with its vibrations, and its single points in four functionals and with spin–orbit coupling, in PySCF, 3 runs (1 to 4 atoms): 17 to 3,252 s each on 4 vCPUs (AMD EPYC).", "ωB97X-D3(BJ) relaxations of an anion, with its vibrations, and its single points in four functionals and with spin–orbit coupling, in PySCF, 3 runs (1 to 4 atoms): 22 to 2,531 s each on 4 vCPUs (AMD EPYC).", "CCSD(T) in a quadruple-zeta basis, in PySCF, 6 runs (3 atoms): 261 to 538 s each on 8 vCPUs (AMD EPYC, Intel Xeon).", "CCSD(T) in a quadruple-zeta basis, in PySCF, 3 runs (1 atoms): 13 to 16 s each on 4 vCPUs (AMD EPYC)."]}